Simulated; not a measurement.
{"formula": "ZrCoSb", "space_group": "F-43m", "property": "relaxed structure and ground state", "method": {"name": "r²SCAN", "program": "dft", "spin_orbit_shift_from": {"band gap": "r²SCAN+SOC", "formation energy": "r²SCAN+SOC"}, "in_general": "The crystal is relaxed with density functional theory in a plane-wave PAW code, using r²SCAN, a meta-GGA functional, with spin. DFT starts from a learned potential's guess (PET-MAD or PET-OMat) where that lies near the starting structure, and from the starting structure too where the guess goes far. A few collinear magnetic orders are tried wherever a moment survives, and the relaxation keeps the starting symmetry unless such an order lowers it. All this is at 0 K, for perfectly ordered crystals, without zero-point energy, spin–orbit coupling, a Hubbard U or long-range dispersion forces.", "caveats": ["r²SCAN puts the magnetic metals Cr, Fe and Co too low in energy beside many of their compounds, so one that has been made can seem unstable, most of all where that element is among its competing phases. In our tests, the formation energies of CoSb, Co₂P, Zr₂Co, HfCo₂, FeGe, FeSi and Cr₃Si lay about 0.1 to 0.2 eV per atom above measured ones, but those of Pt's alloys with Cr or Fe (CrPt₃, FePt, FePt₃ and Fe₃Pt) lay about as far below."]}, "notes": ["r²SCAN puts the magnetic metals Cr, Fe and Co too low in energy beside many of their compounds, so one that has been made can seem unstable, most of all where that element is among its competing phases. In our tests, the formation energies of CoSb, Co₂P, Zr₂Co, HfCo₂, FeGe, FeSi and Cr₃Si lay about 0.1 to 0.2 eV per atom above measured ones, but those of Pt's alloys with Cr or Fe (CrPt₃, FePt, FePt₃ and Fe₃Pt) lay about as far below."], "values": {"volume_Å3_per_atom": 18.59, "density_g_per_cm3": 8.09, "formation_energy_eV_per_atom": -0.765, "cohesive_energy_eV_per_atom": 5.09, "band_gap_eV": 1.22, "least_direct_gap_eV": 1.96, "formation_energy_with_spin_orbit_eV_per_atom": -0.763, "band_gap_with_spin_orbit_eV": 1.22, "magnetic_order": "none"}, "structure": {"cell": {"a": 6.065}, "sites": [["Zr", "4a", 0, 0, 0], ["Co", "4c", 0.25, 0.25, 0.25], ["Sb", "4b", 0.5, 0.5, 0.5]], "relaxed_in": "r²SCAN", "starting_structure": "a calculated one from the Open Quantum Materials Database", "before_relaxation": {"space_group": "F-43m", "cell": {"a": 6.069}, "sites": [["Zr", "4a", 0, 0, 0], ["Co", "4c", 0.25, 0.25, 0.25], ["Sb", "4b", 0.5, 0.5, 0.5]]}}, "notes_on_the_results": {"notes": ["Relaxed ZrCoSb: space group F-43m, 3 atoms in the primitive cell, 18.59 Å³ per atom, 8.09 g/cm³", "Neighbours: Zr has 4 Co at 2.63 Å and 6 Sb at 3.03 Å. Co has 4 Zr at 2.63 Å and 4 Sb at 2.63 Å. Sb has 4 Co at 2.63 Å and 6 Zr at 3.03 Å.", "Formation energy: −0.765 eV per atom, from ω-Zr (space group P6/mmm, lower in r²SCAN than its usual form), ferromagnetic fcc Co (space group Fm-3m, lower in r²SCAN than its usual form) and rhombohedral Sb (space group R-3m).", "Magnetism: no moments survive from a start with parallel spins.", "Band gap (r²SCAN): 1.22 eV, indirect, from L to X. The least direct gap is 1.96 eV, at a point near k = (1, 0.08, 0). Here k is in the reciprocal axes of the conventional cell.", "Band gap in r²SCAN, with spin–orbit coupling: 1.22 eV, against 1.22 eV without it. With it the least direct gap is 1.90 eV.", "In r²SCAN the coupling raises the formation energy by 0.002 eV per atom, to −0.763."]}, "run_times": {"this_calculation": ["The learned potential PET-OMat, first guess at the structure, which DFT may not use (3 atoms): 7 s on 4 vCPUs (Intel Xeon).", "r²SCAN single point, 3 runs (3 atoms): from 3 s (5×5×5 k-mesh) to 5 s (9×9×9 k-mesh) on 4 vCPUs (Intel Xeon), summing to 13 s.", "r²SCAN relaxation (3 atoms, 6×6×6 k-mesh, 2 steps): 4 s on 4 vCPUs (Intel Xeon).", "r²SCAN single point with band energies, 3 runs (3 atoms, 6×6×6 k-mesh): from 3 s (bands at 7 k-points) to 5 s (bands at 47 k-points) on 4 vCPUs, summing to 11 s.", "r²SCAN+SOC single point with band energies (3 atoms, 5×5×5 k-mesh, bands at 9 k-points): 4 s on 4 vCPUs (AMD EPYC).", "Together these used 2.6 vCPU-minutes."]}}